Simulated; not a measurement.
{"formula": "ZnF2", "space_group": "P4_2/mnm", "property": "a first look at the phonon spectrum and its stability", "method": {"name": "harmonic phonons in a learned potential, starting from the crystal as relaxed in r²SCAN", "program": "the learned potential PET-OMAD", "settings": {"potential": "PET-OMAD"}, "run_in": "PET-OMAD", "by_quantity": ["highest phonon at Γ without LO–TO splitting: PET-OMAD, harmonic, on a structure that the potential relaxed and DFT didn't"], "in_general": "The potential, and not DFT, relaxes the crystal. Force constants come from moving each atom in a supercell. A potential has no electric fields or spins, so the LO–TO splitting is missing. In PET-MAD, 14 of 217 non-magnetic crystals known at room temperature have imaginary modes, and nine in ten of the stable ones' entropies lie within 8% of measured ones (CRC Handbook; Robie and Hemingway, 1995). The potential gives the forces, and no DFT is run. Our own scripts relax the crystal, and find the force constants and frequencies at the calculated wavevectors. phonopy interpolates, and the scripts sum over its modes."}, "notes": ["Dispersion: every mode's frequency in cm⁻¹ along three lines from Γ, in the reciprocal axes of the conventional cell, up to the wave that doubles the primitive cell. A point with * is interpolated."], "caution": "Some of these results are doubtful; see the notes after them.", "structure": {"cell": {"a": 4.704, "c": 3.126}, "sites": [["Zn", "2a", 0, 0, 0], ["F", "4f", 0.3032, 0.3032, 0]], "relaxed_in": "r²SCAN", "starting_structure": "a measured one from the Crystallography Open Database"}, "values": {"has_no_imaginary_phonon_by_a_learned_potential": false, "lowest_optical_phonon_at_Γ_(negative_if_imaginary)_by_a_learned_potential_in_cm⁻¹": -35, "highest_phonon_at_Γ_without_the_LO_shift_by_a_learned_potential_in_cm⁻¹": 502, "lowest_phonon_among_the_waves_that_double_the_cell_(negative_if_imaginary)_by_a_learned_potential_in_cm⁻¹": 62, "most_imaginary_phonon_(negative_or_0_if_there_is_none)_by_a_learned_potential_in_cm⁻¹": -35, "top_of_the_phonon_spectrum_by_a_learned_potential_in_cm⁻¹": 505, "mean_phonon_frequency_by_a_learned_potential_in_cm⁻¹": null, "ratio_of_the_lowest_phonon_gap's_upper_edge_to_its_lower_(1_if_there_is_no_gap)_by_a_learned_potential": null, "zero-point_energy_by_a_learned_potential_in_meV_per_atom": null, "vibrational_entropy_at_298_K_by_a_learned_potential_in_J/(K·mol_of_atoms)": null, "harmonic_heat_capacity_at_298_K_by_a_learned_potential_in_J/(K·mol_of_atoms)": null}, "notes_on_the_results": {"notes": ["Harmonic phonons in the learned potential PET-OMAD, which learned PBEsol, from moving each atom in a supercell at least 13 Å across. The potential itself relaxed the crystal, to 11.62 Å³ per atom, and every value here is for that structure, which DFT didn't relax. The potential has no electric fields, so a polar insulator's LO–TO splitting is missing, and the top of its spectrum may be too low.", "Stability: there are imaginary modes at 1 of the 11 wavevectors that were calculated. The lowest mode is 35i cm⁻¹ at Γ. It has 100% of its kinetic energy on F, and moves the atoms mostly perpendicular to c. F moves furthest. So in this potential the crystal would distort at 0 K. A potential can invent such a mode, and only DFT can settle it.", "At Γ the optical modes are at 35i, 114, 161 (×2), 224, 237 (×2), 239 (×2), 294, 329, 354, 377 (×2) and 502 cm⁻¹. The whole spectrum's top is 505 cm⁻¹.", "On the zone's boundary, where a wave doubles the cell, the lowest mode at each point is 62 cm⁻¹ at M, 63 cm⁻¹ at A, 83 cm⁻¹ at X, 96 cm⁻¹ at R and 105 cm⁻¹ at Z.", "The following don't count as values, since they need every mode to be real. With every imaginary mode taken as a real one of the same size, the sums over the zone give a mean frequency of 246 cm⁻¹, a zero-point energy of 45.8 meV per atom, and at 298 K an entropy of 25.9 and a heat capacity of 21.8 J/(K·mol of atoms).", "Along (ζ, 0, 0), ζ = 0: 35i, 0 (×3), 114, 161 (×2), 224, 237 (×2), 239 (×2), 294, 329, 354, 377 (×2), 502; ζ = 1/8*: 2i, 14, 36, 42, 113, 164, 178, 216, 232, 238, 240, 241, 297, 323, 352, 376, 399, 503; ζ = 1/4*: 35, 58, 69, 83, 109, 168, 196, 203, 224, 236, 240, 245, 305, 324, 347, 373, 441, 504; ζ = 3/8*: 60, 88, 94, 99, 123, 168, 185, 187, 228, 235, 239, 243, 315, 336, 338, 365, 478, 504; ζ = 1/2: 83 (×2), 103 (×2), 157 (×2), 173 (×2), 236 (×2), 237 (×2), 327 (×2), 352 (×2), 498 (×2).", "Along (ζ, ζ, 0), ζ = 0: as above; ζ = 1/8*: 9, 20, 37, 74, 112, 160, 190, 213, 225, 237, 240, 247, 299, 323, 350, 376, 415, 503; ζ = 1/4*: 33, 49, 88, 105, 129, 158, 165, 198, 233, 236, 240, 260, 310, 339, 342, 375, 466, 497; ζ = 3/8*: 53, 78, 94, 103, 126, 155, 157, 180, 239, 241, 253, 270, 320, 330, 363, 375, 473, 481; ζ = 1/2: 62 (×2), 89 (×2), 156 (×2), 156 (×2), 241 (×2), 273 (×2), 323 (×2), 375 (×2), 464 (×2).", "Along (0, 0, ζ), ζ = 0: as above; ζ = 1/8*: 32, 51 (×2), 97, 139, 159 (×2), 219, 229 (×2), 257 (×2), 328, 354, 375 (×2), 376, 498; ζ = 1/4: 68 (×2), 76, 153 (×2), 157, 194, 205, 209 (×2), 291 (×2), 344, 356, 364 (×2), 453, 485; ζ = 3/8*: 81 (×2), 114, 151 (×2), 184, 186 (×2), 204, 241, 321 (×2), 351 (×2), 355, 357, 456, 468; ζ = 1/2: 105 (×2), 153 (×2), 157 (×2), 167 (×2), 248 (×2), 335 (×2), 345 (×2), 356 (×2), 451 (×2)."], "on_the_method": {"caveats": ["Stability: there are imaginary modes at 1 of the 11 wavevectors that were calculated.", "The following don't count as values, since they need every mode to be real. With every imaginary mode taken as a real one of the same size, the sums over the zone give a mean frequency of 246 cm⁻¹, a zero-point energy of 45.8 meV per atom, and at 298 K an entropy of 25.9 and a heat capacity of 21.8 J/(K·mol of atoms)."]}}, "run_times": {"this_calculation": ["The learned potential PET-OMAD, relaxation, and finite-displacement phonons in a supercell (192 atoms, 36 displacements): 63 s on 4 vCPUs (AMD EPYC).", "phonopy, phonon spectrum and thermal properties from given force constants (6 atoms): 2 s on 4 vCPUs (AMD EPYC).", "phonopy, phonon dispersion from given force constants (6 atoms): 1 s on 4 vCPUs (AMD EPYC).", "Together these used 4.4 vCPU-minutes."]}}